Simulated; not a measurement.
{"formula": "Sc3PtSi3", "space_group": "Pnma", "property": "dilute substitutional solute", "of": {"solute": "Ca"}, "method": {"name": "r²SCAN supercell, relaxed in a fixed cell and corrected for its strain", "program": "dft", "known_error": "In pure non-magnetic metals, plain r²SCAN missed 22 measured heats of solution by 0.13 eV on average and up to 0.5, 32 changes of volume by 0.6 Å³ and up to 3.8, with transition metals' the worst, and 18 bindings with a vacancy by 0.07 eV and up to 0.2, and all three heats at saturation were 0.3 to 0.7 eV too high; no compound was checked."}, "notes": ["One atom of Ca took the place of one of Sc or Pt or Si in a supercell of 84 atoms that repeats every 10.2 Å, and the atoms were relaxed in the fixed cell. Each of seven unlike sites was calculated.", "An element's sites are numbered in the order in which the structure lists them.", "The values leave out spin–orbit coupling."], "caution": "The crystal's structure or ground state is in some doubt; see the notes after the results.", "values": {"replaces": "Sc", "site": ["Sc", "4c", 0.0992, 0.25, 0.4198], "heat_of_solution_from_its_element_eV": -0.73, "chemical_potential_of_the_replaced_atom_for_that_heat_from_its_element_eV": -1.75, "heat_of_solution_at_saturation_eV": 0.45, "change_of_volume_Å3_per_solute_atom": 7.6}, "structure": {"cell": {"a": 11.692, "b": 4.034, "c": 10.21}, "sites": [["Sc", "4c", 0.0213, 0.25, 0.1238], ["Sc", "4c", 0.0992, 0.25, 0.4198], ["Sc", "4c", 0.3009, 0.25, 0.1581], ["Pt", "4c", 0.1787, 0.25, 0.8864], ["Si", "4c", 0.0428, 0.25, 0.6892], ["Si", "4c", 0.3246, 0.25, 0.5162], ["Si", "4c", 0.3441, 0.25, 0.7468]], "relaxed_in": "r²SCAN", "starting_structure": "a calculated one from the Materials Project"}, "ground_state": {"method": "r²SCAN", "program": "dft", "energy_above_hull_meV_per_atom": 0, "magnetic_order": "none"}, "notes_on_the_results": {"notes": ["Its heat of solution on Sc2 is −0.73 eV, counted from fcc Ca (space group Fm-3m), so dissolving it gives off heat. That is for the growth of the host that favours the solute most, with a chemical potential, counted from the element at 0 K, of −1.75 eV for Sc, in equilibrium with elemental Si and solid Sc₅Pt₄Si₆ (structure by analogy). The heat would be −0.70 eV on Sc3, −0.51 eV on Sc1, 2.53 eV on Pt, 2.76 eV on Si2, 2.93 eV on Si3 and 2.99 eV on Si1, in the growth that favours each. So those differences needn't be site preferences. The Ca prefers the site of Sc2 to that of Pt by 3.29 eV where the host is grown poorest in Sc, the site of Sc2 to that of Pt by 3.25 eV where it is poorest in Pt, and the site of Sc2 to that of Pt by 2.19 eV where it is poorest in Si. At saturation the heat on Sc2 is 0.45 eV, with chemical potentials, counted from the elements at 0 K, of −0.43 eV for Ca and −1.00 eV for Sc, in equilibrium with solid CaSi from the Materials Project and solid ScPtSi from the Materials Project. The higher the heat at saturation, the less dissolves.", "With the Ca on Sc2, relaxing moves the nearest atoms: 6 Si by 0.07 Å outwards on average; 1 Sc by under 0.01 Å; 2 Pt by 0.01 Å outwards. The Ca ends 0.06 Å off the site, and as nearest neighbours has 6 Si at 2.84 to 2.93 Å, 3 Sc at 3.22 to 3.35 Å and 2 Pt at 3.31 Å. By the cell's stress and the host's bulk modulus, each atom of Ca would swell the crystal by 7.6 Å³, or 44% of a mean atom's volume. For the fixed cell's strain, 0.01 eV has been taken off its energy there. The Ca itself has next to no moment. The cell has a net moment of 1.02 μB. The host's largest moments, up to 0.12 μB, are on 2 Sc at 3.5 Å and 2 Sc at 4.0 Å from the solute's site. The heat is that of this magnetic state, though a real metal may screen such moments, and the functional may overstate them.", "On Sc3 the Ca would change the volume by +7.1 Å³, and has 6 Si at 2.79 to 2.93 Å, 3 Pt at 3.15 Å and 1 Sc at 3.33 Å. On Sc1 it would change the volume by +6.8 Å³, and has 7 Si at 2.76 to 2.97 Å, 3 Pt at 3.07 to 3.10 Å and 3 Sc at 3.20 to 3.26 Å. On Pt it would change the volume by +19.5 Å³, and has 4 Si at 2.63 to 2.72 Å and 3 Sc at 3.10 Å. On Si2 it would change the volume by +17.3 Å³, ends 0.67 Å off the site, and has 2 Pt at 2.63 Å, 4 Sc at 2.67 to 3.14 Å and 1 Si at 2.81 Å.", "No site between the atoms was calculated. Each cell was relaxed again after the Ca had been pushed 0.3 Å off its place, so that no symmetry could hold it. That gained no more than 0.02 eV. A lower form may still have been missed. Zero-point motion and the entropy of vibrations are left out.", "The remaining notes are on the crystal's structure and ground state.", "Learned potentials relaxed some other structures of this formula and put them higher, and DFT didn't calculate them, so one may still be lower."]}, "run_times": {"this_property": ["Choice of a supercell: 3 s on 16 vCPUs (AMD EPYC).", "r²SCAN single point (28 atoms, 360 k-points): 95 s on 4 vCPUs (Intel Xeon 6975P-C).", "r²SCAN single point, 16 runs: from 24 s (28 atoms, 360 k-points) to 35 min (84 atoms, 120 k-points, spin-polarised) on 16 vCPUs, summing to 2.6 h.", "r²SCAN relaxation in a fixed cell, 23 runs (84 atoms, 3×3×3 k-mesh): from 57 s (4 steps) to 26 min (spin-polarised, 6 steps) on 16 vCPUs, summing to 98 min.", "Together these used 68 vCPU-hours.", "Its runs, timed or not, include those on the perfect crystal, but not any shared ones behind its elements' energies and its competing phases."]}}